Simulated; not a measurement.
{"formula": "Hf2ZrAs", "space_group": "Cmcm", "property": "Bader charges", "method": {"name": "r²SCAN, with Bader's analysis of the density", "program": "our DFT code", "known_error": "In our tests on over 100 crystals, our DFT code's and VASP's mean charges of an element differed by 0.01 e in the median, and by about 0.3 e at most, in perchlorates, where our DFT code's match a calculation with all the electrons."}, "notes": ["A Bader charge is not an oxidation state: in a salt it's usually smaller, and in an alloy it also counts how the atoms share the space.", "Our own script averages the atoms' charges, and gives any maximum of the density on a bond between two like atoms of a non-metal or metalloid to those atoms.", "Electrons between the atoms, as in an electride, count as an atom's unless the density has a maximum there.", "The values leave out spin–orbit coupling."], "values": {"mean_charges_e": {"Hf": 0.47, "Zr": 0.95, "As": -1.88}, "mean_basin_volumes_Å3": {"Hf": 20.0, "Zr": 18.0, "As": 23.4}}, "structure": {"cell": {"a": 3.623, "b": 10.508, "c": 8.552}, "sites": [["Hf", "8f", 0, 0.1366, 0.0396], ["Zr", "4c", 0, 0.4404, 0.25], ["As", "4c", 0, 0.7289, 0.25]], "relaxed_in": "r²SCAN", "starting_structure": "a calculated one from the Alexandria database"}, "ground_state": {"method": "r²SCAN", "program": "our DFT code", "energy_above_hull_meV_per_atom": 2, "magnetic_order": "none"}, "run_times": {"this_property": ["Our DFT code, r²SCAN single point with Bader charges (8 atoms, 576 k-points): 48 s on 4 vCPUs (AMD EPYC)."]}}